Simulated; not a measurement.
{"formula": "Ti5NiSb3", "space_group": "P6_3/mcm", "property": "dilute substitutional solute", "of": {"solute": "Pt"}, "method": {"name": "r²SCAN supercell, relaxed in a fixed cell and corrected for its strain", "program": "dft", "known_error": "In pure non-magnetic metals, plain r²SCAN missed 22 measured heats of solution by 0.13 eV on average and up to 0.5, 32 changes of volume by 0.6 Å³ and up to 3.8, with transition metals' the worst, and 18 bindings with a vacancy by 0.07 eV and up to 0.2, and all three heats at saturation were 0.3 to 0.7 eV too high; no compound was checked; no magnet was checked in this functional."}, "notes": ["One atom of Pt took the place of one of Ni or Sb or Ti in an antiferromagnetic supercell of 72 atoms that repeats every 9.8 Å, and the atoms were relaxed in the fixed cell. Each of six unlike sites was calculated.", "An element's sites are numbered in the order in which the structure lists them.", "The values leave out spin–orbit coupling."], "caution": "The crystal's structure or ground state is in some doubt; see the notes after the results.", "values": {"replaces": "Ni", "heat_of_solution_from_its_element_eV": -1.48, "chemical_potential_of_the_replaced_atom_for_that_heat_from_its_element_eV": -0.71, "heat_of_solution_at_saturation_eV": 0.32, "change_of_volume_Å3_per_solute_atom": 6.4}, "structure": {"cell": {"a": 8.149, "c": 5.427}, "sites": [["Ti", "4d", "1/3", "2/3", 0], ["Ti", "6g", 0.259, 0, 0.25], ["Ni", "2b", 0, 0, 0], ["Sb", "6g", 0.6139, 0, 0.25]], "relaxed_in": "r²SCAN", "starting_structure": "a calculated one from the Materials Cloud three-dimensional crystals database, as copied in the data set Massive Atomic Diversity"}, "ground_state": {"method": "r²SCAN", "program": "dft", "energy_above_hull_meV_per_atom": 4, "magnetic_order": "antiferromagnetic", "kind_of_order_is_decided_in_this_method": false}, "notes_on_the_results": {"notes": ["Its heat of solution on Ni is −1.48 eV, counted from fcc Pt (space group Fm-3m), so dissolving it gives off heat. That is for the growth of the host that favours the solute most, with a chemical potential, counted from the element at 0 K, of −0.71 eV for Ni, in equilibrium with solid Ti₁₀Sb₇ (structure by analogy), solid Ti₁₀NiSb₅ (structure by analogy) and solid Ti₃Ni₄Sb₄ from OQMD. The heat would be −0.80 eV on Sb, −0.72 eV on Sb, 0.50 eV on Ti1, 0.80 eV on Ti2 and 0.80 eV on Ti2, in the growth that favours each. At saturation the heat on Ni is 0.32 eV, with chemical potentials, counted from the elements at 0 K, of −1.80 eV for Pt and −0.71 eV for Ni, in equilibrium with solid Ti₁₀NiSb₅ (structure by analogy) and solid Ti₁₀PtSb₅ (structure by analogy). That heat depends on how stable solid Ti₁₀NiSb₅ and solid Ti₁₀PtSb₅ really are, for which only a predicted structure was used. The higher the heat at saturation, the less dissolves.", "With the Pt on Ni, relaxing moves the nearest atoms: 6 Ti by 0.09 Å outwards; 2 Ni by 0.02 Å outwards. The Pt stays on the site, and as nearest neighbours has 6 Ti at 2.60 Å and 2 Ni at 2.73 Å. By the cell's stress and the host's bulk modulus, each atom of Pt would swell the crystal by 6.4 Å³, or 37% of a mean atom's volume. The Pt itself has next to no moment. The cell has a net moment of 0.58 μB.", "On Sb the Pt would change the volume by −4.8 Å³, and has 9 Ti at 2.72 to 2.80 Å and 2 Sb at 3.10 Å. On Sb it would change the volume by −4.8 Å³, and has 9 Ti at 2.68 to 2.81 Å and 2 Sb at 3.11 Å. On Ti1 it would change the volume by +1.0 Å³, and has 2 Ti at 2.71 Å and 6 Sb at 2.88 to 2.95 Å. On Ti2 it would change the volume by +0.5 Å³, and has 2 Ni at 2.67 Å, 5 Sb at 2.70 to 2.83 Å and 4 Ti at 3.19 Å.", "No site between the atoms was calculated. Each cell was relaxed again after the Pt had been pushed 0.3 Å off its place, so that no symmetry could hold it. That gained no more than 0.02 eV. A lower form may still have been missed. Zero-point motion and the entropy of vibrations are left out.", "The remaining notes are on the crystal's structure and ground state.", "The magnetic order is undecided, since the lowest states are too close to rank with confidence. DFT often gives a metal weak moments that the real one lacks, so this one's may not be real."]}, "run_times": {"this_property": ["Choice of a supercell: 3 s on 16 vCPUs (AMD EPYC).", "r²SCAN single point, 21 runs (spin-polarised): from 74 s (36 atoms, 240 k-points) to 8.8 min (72 atoms, 120 k-points) on 16 vCPUs, summing to 71 min.", "r²SCAN relaxation in a fixed cell, 18 runs (72 atoms, 16 k-points, spin-polarised): from 1.9 min (4 steps) to 6.0 min (9 steps) on 16 vCPUs (AMD EPYC), summing to 65 min.", "Together these used 36 vCPU-hours.", "Its runs, timed or not, include those on the perfect crystal, but not any shared ones behind its elements' energies and its competing phases."]}}